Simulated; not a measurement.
{"formula": "Y5Mg4Ru", "space_group": "P4/mmm", "property": "a calculation that gave no result", "of": {"calculation": "the spins' linear response", "settings": {"transition": "Curie", "functional": "r2SCAN"}}, "method": {"name": "the spins' linear response, for the crystal as relaxed in r²SCAN", "program": "dft"}, "caution": "The crystal's structure or ground state is in some doubt; see the notes after the results.", "structure": {"cell": {"a": 3.584, "c": 20.176}, "sites": [["Y", "1a", 0, 0, 0], ["Y", "2g", 0, 0, 0.2071], ["Y", "2g", 0, 0, 0.4209], ["Mg", "2h", 0.5, 0.5, 0.1035], ["Mg", "2h", 0.5, 0.5, 0.3109], ["Ru", "1d", 0.5, 0.5, 0.5]], "relaxed_in": "r²SCAN", "starting_structure": "a calculated one from the Alexandria database"}, "ground_state": {"method": "r²SCAN", "program": "dft", "energy_above_hull_meV_per_atom": 22, "magnetic_order": "ferromagnetic", "kind_of_order_is_decided_in_this_method": false}, "notes_on_the_results": {"notes": ["The calculation in r²SCAN gave no ordering temperature. In this calculation the order doesn't hold, since some of its spins turn over or die, so there are no values.", "The remaining notes are on the crystal's structure and ground state.", "The magnetic order is undecided, since the lowest states are too close to rank with confidence. DFT often gives a metal weak moments that the real one lacks, so this one's may not be real."]}, "run_times": {"this_calculation": ["r²SCAN single point (10 atoms, 64 k-points, spin-polarised, light settings): 17 s on 4 vCPUs (AMD EPYC)."]}}